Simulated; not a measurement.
{"formula": "Rb4Tb3NpS8", "space_group": "R-3m", "property": "band gap", "method": {"name": "HSE06, without phonons or spin–orbit coupling", "program": "our DFT code", "known_error": "We have no test on such magnets, and in our tests on four magnetic dioxides of actinides HSE06 missed the measured gap by 0.3 eV on average."}, "notes": ["Whether the gap is direct is left open, since the calculated cell is nearly 4 copies of a smaller one, whose bands it folds together.", "Real 4f levels can lie within the gap, and absorb light below it.", "Spin–orbit coupling, which is left out, splits a partly filled f shell, and may change this gap markedly.", "The remaining notes are on the crystal's structure and ground state.", "Tb is calculated as trivalent, with its 4f electrons held in the core, so their moment and levels are left out. Its PAW file is pslibrary's, regenerated with an added f projector that was set by agreement with VASP.", "A partly filled 5f shell has several states in r²SCAN, and a calculation can end in one that is up to 0.1 eV per atom above the lowest, with another gap and another ranking of the magnetic orders.", "The ground state's moments on neptunium are the spins alone, without the orbital moments that spin–orbit coupling brings. The real moments on neptunium, and their order, may be quite different, or they may vanish.", "r²SCAN puts the filled 5f levels of neptunium too high and the empty ones too low, so the real gap may be much wider than r²SCAN's.", "The ground state's values with spin–orbit coupling are our DFT code's without it, plus the changes that VASP finds in r²SCAN, since our DFT code can't add it with our PAW files that hold 4f electrons in the core.", "r²SCAN+rVV10 can choose the wrong magnetic order, or give one to a crystal that really has none."], "caution": "Some of these results are doubtful; see the notes after them.", "structure": {"cell": {"a": 8.174, "c": 22.815}, "sites": [["Rb", "3a", 0, 0, 0], ["Rb", "9e", 0.5, 0, 0], ["Tb", "9d", 0.5, 0, 0.5], ["Np", "3b", 0, 0, 0.5], ["S", "6c", 0, 0, 0.2315], ["S", "18h", 0.1641, 0.8359, 0.1016]], "relaxed_in": "r²SCAN+rVV10", "starting_structure": "a calculated one from the Alexandria database"}, "values": {"band_gap_eV": 1.83, "gap_type": null, "least_direct_gap_eV": null, "band_gap_with_spin_orbit_eV": null}, "ground_state": {"method": "r²SCAN+rVV10", "program": "our DFT code", "energy_above_hull_meV_per_atom": 1, "band_gap_eV": 0.89, "band_gap_with_spin_orbit_eV": 0.75, "magnetic_order_without_4f_moments": "ferromagnetic", "kind_of_order_is_decided_in_this_method": false}, "notes_on_the_results": {"notes": ["HSE06's state is the lower of two that were found with the d or f orbitals filled differently, by 51 meV per atom.", "HSE06 with spin–orbit coupling isn't set up here for magnets. The change that the coupling makes in VASP's r²SCAN would leave a gap of 1.69 eV, but what it does to this partly filled shell there needn't hold in HSE06.", "The remaining notes are on the crystal's structure and ground state.", "The magnetic order is undecided, since the lowest states are too close to rank with confidence.", "The magnetic order is in doubt, since the runs that ranked the orders may have filled the orbitals differently.", "The ground state's band edges weren't searched for again with spin–orbit coupling, so its gap with that may be too wide."]}, "run_times": {"this_property": ["Our DFT code, HSE06 single point with band energies, 2 runs (16 atoms, 16 k-points, bands at 2 k-points, spin-polarised): 4.1 to 7.0 min each on 16 vCPUs (Intel Xeon).", "Our DFT code, PBEsol+U single point, 3 runs (16 atoms, 9 k-points, spin-polarised): 12 to 72 s each on 4 vCPUs (Intel Xeon), summing to 2.1 min.", "Our DFT code, PBEsol+U search for the lowest filling of the orbitals (16 atoms, 9 k-points, spin-polarised, light settings): 16 s on 4 vCPUs (Intel Xeon).", "Together these used 3.1 vCPU-hours."]}}